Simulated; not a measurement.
{"series": "Core levels after adsorption of O on fluorinated SiO₂", "what_changes": "its form and face", "about": "These values are gathered from the members' own records, and the series may have further members that aren't given here. A pair of members is compared in the methods that have both. The methods disagree on it if two put it in opposite orders, each by more than any stated margin, and it's otherwise too close to tell if one is within that margin. Signs are counted likewise. A percentage is null where the mean size is within the margin. Agreement between methods doesn't show that they're right.", "quantities": [{"quantity": "O 1s binding energy from the clean face's vacuum level, in eV", "methods_and_checks": ["Plane-wave PAW DFT in VASP 6.6.1, as the difference of total energies with and without a core hole, corrected on a surface for the hole's periodic images. Each functional takes the same structure, which r²SCAN+rVV10 in our DFT code relaxed, mostly from a learned potential's proposal. Each element's binding energies are tied to one measured line, so the functionals' agreement on their size shows little, and it's their changes between members that test them. The runs have a frozen core, and on our test molecules r²SCAN's 2p shifts of Al, Si, P and S were on average 6 to 7% larger than all-electron PySCF's, by up to 0.6 eV, and some metals' were off by as large a share or more. A small shift whose initial- and final-state parts nearly cancel can be off by a larger one. A member with unlike atoms of an element gives the sort that its note names. Unless the quantity names an element, that atom can be of another element from one member to the next, as the one that binds comes first. Outside metals each face has its own zero, its vacuum level, so a change of binding energy between faces includes that of their potentials, and spectra wouldn't show it as it stands. Members can differ in their site and coverage, and their own records have the known errors."], "members": [{"member": "α-cristobalite SiO₂(101) with 4.9 F per nm²", "note": "1s of O, bonded to O and Si of the surface; its own record has a doubt; its sort is unchecked against measurements. Its energy was slow to settle, probably as electrons drifted into a level that the hole pulls down, so every functional's value may include some or all of that transfer.", "HSE06": 540.31, "PBEsol": 540.12}, {"member": "amorphous SiO₂ with 4.1 F per nm²", "note": "1s of O, bonded to O and Si of the surface; its own record has a doubt; its sort is unchecked against measurements. Its energy was slow to settle, probably as electrons drifted into a level that the hole pulls down, so every functional's value may include some or all of that transfer.", "HSE06": 539.85, "PBEsol": 539.69}]}, {"quantity": "shift from the substrate's own line, of a surface atom that the species has changed, in eV", "methods_and_checks": ["Plane-wave PAW DFT in VASP 6.6.1, as the difference of total energies with and without a core hole, corrected on a surface for the hole's periodic images. Each functional takes the same structure, which r²SCAN+rVV10 in our DFT code relaxed, mostly from a learned potential's proposal. Each element's binding energies are tied to one measured line, so the functionals' agreement on their size shows little, and it's their changes between members that test them. The runs have a frozen core, and on our test molecules r²SCAN's 2p shifts of Al, Si, P and S were on average 6 to 7% larger than all-electron PySCF's, by up to 0.6 eV, and some metals' were off by as large a share or more. A small shift whose initial- and final-state parts nearly cancel can be off by a larger one. A member with unlike atoms of an element gives the sort that its note names. Unless the quantity names an element, that atom can be of another element from one member to the next, as the one that binds comes first. Outside metals each face has its own zero, its vacuum level, so a change of binding energy between faces includes that of their potentials, and spectra wouldn't show it as it stands. Members can differ in their site and coverage, and their own records have the known errors."], "members": [{"member": "α-cristobalite SiO₂(101) with 4.9 F per nm²", "note": "1s of surface O bonded to Si, and to O of the species; its own record has a doubt; its sort is unchecked against measurements. Its energy was slow to settle, probably as electrons drifted into a level that the hole pulls down, so every functional's value may include some or all of that transfer.", "r²SCAN": 1.32, "HSE06": 1.44, "PBEsol": 1.34}, {"member": "amorphous SiO₂ with 4.1 F per nm²", "note": "2p3/2 of surface Si bonded to 3 O, and to O of the species; its sort is unchecked against measurements", "r²SCAN": -0.18, "HSE06": -0.16, "PBEsol": -0.18}], "agreement": {"margin": 0.1, "all methods": {"on_each_member's_sign": {"agree": 2, "disagree": 0}, "on_each_pair's_order": {"agree": 1, "disagree": 0}}, "HSE06 against r²SCAN": {"on_each_member's_sign": {"agree": 2, "disagree": 0}, "on_each_pair's_order": {"agree": 1, "disagree": 0}, "mean_difference": 0.07, "mean_absolute_difference_as_percent_of_the_mean_size": 9.3, "mean_absolute_difference_in_changes_between_members_as_percent_of_their_mean_size": 6.7}, "PBEsol against r²SCAN": {"on_each_member's_sign": {"agree": 2, "disagree": 0}, "on_each_pair's_order": {"agree": 1, "disagree": 0}, "mean_difference": 0.01, "mean_absolute_difference_as_percent_of_the_mean_size": 1.3, "mean_absolute_difference_in_changes_between_members_as_percent_of_their_mean_size": 1.3}}}]}